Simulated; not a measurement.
{"formula": "Rh4InAs3", "space_group": "Imm2", "property": "relaxed structure and formation energy", "method": {"name": "r²SCAN", "program": "dft", "known_error": "On compounds other than oxides and halides in our tests, it missed measured formation enthalpies by 0.06 eV per atom and volumes by 1.6% on average. Its competing phases and elements may have used any of our builds. Put on one zero, their energies agreed within 0.13 meV per atom in nine of ten, but about one magnetic run in fifty ended in another state."}, "notes": ["A learned potential took the relaxation's first steps, and DFT finished it. No distortion of lower symmetry was looked for, except any that an order of spins or orbitals brings, so the crystal may be unstable against one.", "The hull is built from a list of measured and predicted phases of these elements, in the same method. Most of those were relaxed by a learned potential and then loosely by DFT, which in a few left the potential's cell as it was.", "In our tests the cohesive energies of 22 transition metals missed by 0.4 eV per atom on average, and a compound carries its elements' errors in proportion.", "The states at the Fermi level are averaged over about 0.1 eV.", "A label such as Rh1 counts that element's sites, in the structure's order.", "Our list of phases has no other structure of this formula, so none was compared."], "structure": {"cell": {"a": 3.626, "b": 11.418, "c": 6.341}, "sites": [["Rh", "4d", 0, 0.1287, 0], ["Rh", "4d", 0, 0.3621, 0.0969], ["In", "2a", 0, 0, 0.381], ["As", "2b", 0, 0.5, 0.3767], ["As", "4d", 0, 0.2846, 0.7255]], "relaxed_in": "r²SCAN", "before_relaxation": {"source": "a calculated one, made by putting other elements into a structure from the Materials Project or the Crystallography Open Database and relaxing it with the learned potential PET-OMat", "space_group": "Imm2", "cell": {"a": 3.624, "b": 11.573, "c": 6.433}, "sites": [["Rh", "4d", 0, 0.1287, 0], ["Rh", "4d", 0, 0.3624, 0.0935], ["In", "2a", 0, 0, 0.377], ["As", "2b", 0, 0.5, 0.3737], ["As", "4d", 0, 0.2807, 0.7226]]}}, "values": {"formation_energy_eV_per_atom": -0.545, "energy_above_hull_meV_per_atom": 0, "cohesive_energy_eV_per_atom": 4.64, "band_gap_eV": 0.0, "states_at_fermi_level_per_eV_per_atom": 0.24, "unenhanced_sommerfeld_coefficient_mJ_per_K2_per_mol_of_atoms": 0.56, "density_g_per_cm3": 9.5, "volume_Å3_per_atom": 16.41, "magnetic_order": "none", "dimensions_of_bonding": 3, "is_polar": true, "nearest_neighbours_Å": {"Rh–As": 2.37, "Rh–In": 2.76}, "neighbours": {"Rh1": "5 As (2 at 2.46, 1 at 2.49 and 2 at 2.51 Å), 4 Rh (1 at 2.74, 1 at 2.94 and 2 at 3.14 Å) and 1 In at 2.83 Å", "Rh2": "4 As (1 at 2.37, 1 at 2.52 and 2 at 2.60 Å), 4 Rh (1 at 2.74, 2 at 3.14 and 1 at 3.15 Å) and 2 In at 2.76 Å", "In": "6 Rh (4 at 2.76 and 2 at 2.83 Å) and 4 As at 3.21 Å [4 more As at 3.63 to 3.68 Å]", "As1": "6 Rh (2 at 2.37 and 4 at 2.46 Å)", "As2": "6 Rh at 2.49 to 2.60 Å and 2 In at 3.21 Å"}, "shortest_distances_of_other_pairs_Å": {"In–In": 3.63}, "lowest_mixture_of_other_formulas": [{"formula": "Rh2InAs", "space_group": "P2_1/c", "share_of_atoms": 0.5, "formation_energy_eV_per_atom": -0.539, "structure_is_from": "Alexandria"}, {"formula": "RhAs2", "space_group": "P2_1/c", "share_of_atoms": 0.25, "formation_energy_eV_per_atom": -0.568, "structure_is_from": "the Materials Project"}, {"formula": "Rh2As", "space_group": "Fm-3m", "share_of_atoms": 0.25, "formation_energy_eV_per_atom": -0.525, "structure_is_from": "the Materials Project"}], "energy_above_that_mixture_meV_per_atom": -3}, "notes_on_the_results": {"notes": ["Through its 5 As, Rh1 shares a face with 1 Rh, edges with 5 Rh and 1 In, and corners with 12 Rh (Rh–As–Rh 113 to 143°) and 4 In. Through its 4 As, Rh2 shares a face with 1 Rh, edges with 2 Rh and 1 In, and corners with 13 Rh (Rh–As–Rh 83 to 129°) and 4 In. Through its 4 As, In shares edges with 4 Rh and 2 In, and corners with 16 Rh.", "The formation energy is relative to fcc Rh, tetragonal In and black As (not its usual form).", "No lower state came from starting with parallel spins.", "Its electrons could fill whole bands, but these overlap the next by at least 1.55 eV."]}, "run_times": {"relaxation_and_ground_state": ["r²SCAN single point, 5 runs (8 atoms): from 14 s (64 k-points, spin-polarised) to 37 s (768 k-points) on 4 vCPUs (AMD EPYC), summing to 1.9 min.", "r²SCAN relaxation, 2 runs (8 atoms): 16 s (288 k-points, 7 steps) and 19 s (768 k-points, 5 steps) on 16 vCPUs (AMD EPYC).", "r²SCAN single point with band energies (8 atoms, 432 k-points, bands at 287 k-points): 18 s on 16 vCPUs (AMD EPYC).", "Together these used 22 vCPU-minutes."]}}